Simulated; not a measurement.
{"formula": "CsCdAsSe3", "space_group": "P2_1/c", "property": "point defect", "of": {"defect": "V on As's site"}, "method": {"name": "r²SCAN+rVV10 supercell at one k-point, searched from several starting structures in PBEsol, corrected for its size, and set against HSE06's band edges", "program": "VASP 6.6.1, with our DFT code for the band edges and the permittivity, and pydefect 0.10.1 for the correction", "known_error": "Twenty-nine levels of Ti to Cu, nearly all in tetrahedral semiconductors, were 0.2 eV from measured ones on average, but both in gaps of over 3.5 eV were 0.8 too high; formation energies were 0.5 eV off for Schottky and Frenkel pairs, nearly all in halides, and a like calculation of neutral oxygen vacancies was 0.8 eV off."}, "notes": ["Charges from +2 to −4 were calculated, in a supercell of 48 atoms whose images lie 12.5 Å apart. There, at one mean-value k-point, away from Γ, VASP relaxed 41 defect structures with PBEsol, and then, with r²SCAN+rVV10, the best at each charge that the defect held. A relaxation stops, often at its first step in the second functional, once it is predicted to gain under 4 meV more in the first or 8 meV in the second, and that gain is counted. One that runs out of steps may have up to 50 meV left. The size correction (after Kumagai and Oba) uses a static permittivity of 6.5 to 10.5 by axis.", "The remaining notes are on the crystal's structure and ground state.", "The gap in r²SCAN+rVV10 is typically 20 to 30% too narrow, by our tests."], "caution": "Some of these results are doubtful; see the notes after them.", "structure": {"cell": {"a": 10.377, "b": 6.886, "c": 14.674, "beta": 132.18}, "sites": [["Cs", "4e", 0.1169, 0.207, 0.1818], ["Cd", "4e", 0.4818, 0.1714, 0.1425], ["As", "4e", 0.4027, 0.6441, 0.0321], ["Se", "4e", 0.2085, 0.1148, 0.4719], ["Se", "4e", 0.2535, 0.6848, 0.3446], ["Se", "4e", 0.3387, 0.6533, 0.6341]], "relaxed_in": "r²SCAN+rVV10", "starting_structure": "a measured one from the Crystallography Open Database"}, "values": {"host_band_gap_eV": 2.83, "stable_charges": null, "transition_levels": [{"charges": "+2/+1", "above_valence_band_eV": 0.48, "below_conduction_band_eV": 2.35}, {"charges": "+1/0", "above_valence_band_eV": null, "below_conduction_band_eV": null}, {"charges": "0/-1", "above_valence_band_eV": null, "below_conduction_band_eV": null}, {"charges": "-1/-2", "above_valence_band_eV": 2.09, "below_conduction_band_eV": 0.74}, {"charges": "-2/-3", "above_valence_band_eV": 2.4, "below_conduction_band_eV": 0.43}], "formation_energy_with_fermi_level_at_valence_band_top_eV": {"+2": -0.14, "+1": 0.34, "0": null, "-1": 3.44, "-2": 5.53, "-3": 7.93, "-4": 10.85}, "formation_energy_with_fermi_level_in_mid_gap_eV": null, "growth_for_these_energies": {"favours_the_defect": "most", "chemical_potentials_from_elements_at_0_K_eV": {"V": -2.03, "As": 0.0}, "in_equilibrium_with": ["elemental As", "solid CdSe from the Materials Project", "solid V₅Se₈ from the Materials Project", "solid Cs₃VSe₄ from Alexandria"]}, "unpaired_electrons": {"+2": 0, "+1": 1, "0": 2, "-1": null, "-2": 2, "-3": null}}, "ground_state": {"method": "r²SCAN+rVV10", "program": "our DFT code", "energy_above_hull_meV_per_atom": 0, "magnetic_order": "none"}, "notes_on_the_results": {"notes": ["Aligned by the mean electrostatic potential, HSE06's valence-band top lies 0.26 eV below r²SCAN+rVV10's, and its conduction-band bottom 0.25 eV above r²SCAN+rVV10's, whose gap is 2.32 eV with the supercell's settings. Unless it is said below, a deep level stays put while those edges move, so its depth changes by that edge's shift.", "At a charge of +2, it has 4 Se at 2.25 to 2.37 Å, where As had 3 Se at 2.37 to 2.44 Å, and lies 0.5 Å off the site, and one Se atom has moved 1.7 Å towards the defect's site. At a charge of +1, with one unpaired electron and 83% of the atoms' spin on one V, it has 4 Se at 2.30 to 2.47 Å, where As had 3 Se at 2.37 to 2.44 Å, and lies 0.4 Å off the site, and one Se atom has moved 1.6 Å towards the defect's site. At a charge of 0, with two unpaired electrons and 90% of the atoms' spin on one V, it has 3 Se at 2.36 to 2.39 Å and 1 As at 2.77 Å, where As had 3 Se at 2.37 to 2.44 Å, and lies 0.5 Å off the site, and one Se atom has moved 0.7 Å towards the defect's site. At a charge of −1, with three unpaired electrons and 84% of the atoms' spin on one V, it has 3 Se at 2.41 to 2.45 Å and 1 As at 2.80 Å, where As had 3 Se at 2.37 to 2.44 Å, and lies 0.4 Å off the site. At a charge of −2, with two unpaired electrons and 91% of the atoms' spin on one V, it has 3 Se at 2.41 to 2.45 Å and 1 As at 2.52 Å, where As had 3 Se at 2.37 to 2.44 Å, and lies 0.3 Å off the site, and one As atom has moved 1.0 Å towards the defect's site.", "At a charge of −4 it or the atoms near it can rearrange, but the best such structure that was found misses being stable by 0.09 eV where it comes nearest: it has 3 Se at 2.23 to 2.32 Å and 1 As at 2.54 Å, where As had 3 Se at 2.37 to 2.44 Å, and lies 0.4 Å off the site, and one As atom has moved 0.8 Å towards the defect's site.", "The following capture's numbers are only for information, and aren't settled, since the energy of one of its two charges isn't. At a charge of +1 the defect can capture an electron from the conduction-band bottom, which frees 1.42 eV. Its luminescence isn't settled, since with the atoms held the charge of 0 came out below its relaxed state, so these numbers are only for information. The relaxation is −0.12 eV within the cell, and 0.01 eV with the correction for its size, which would put the emission's peak at 1.41 eV.", "Where V has a partly filled d or f shell, its levels are less sure, since r²SCAN misplaces such a shell. The spin isn't settled, since with one unpaired electron the charge of −1 lies only about 0.10 eV higher than with three; and with one unpaired electron the charge of −3 lies only about 0.04 eV higher than with three.", "At a charge of 0 the search missed a lower structure, that of the next charge, so its energy and levels aren't settled. That charge may be the lowest in mid-gap, so the energy there isn't settled.", "These numbers aren't settled, and are only for information. The charges that came out stable are +2, +1, 0, −1, −2 and −3. With the Fermi level at the valence-band top, the formation energy came out at 1.74 eV at a charge of 0. Counted from the valence-band top, the runs put the level (+1/0) at 1.41 eV and the level (0/−1) at 1.70 eV. In mid-gap the formation energy came out at 1.74 eV.", "With the Fermi level less than 0.07 eV above the valence-band top, or less than 0.19 eV below the conduction-band bottom, its energy is below zero, so it would form until it had pushed the Fermi level back.", "The size correction reaches 1.7 eV, so the energy at a charge of −4 is less sure. By this method, the last electron at a charge of −2 and −3 is bound hardly more deeply, if at all, than one that traps itself in the perfect crystal, which gains 0.68 eV with its self-interaction avoided. So it may belong or pass to the host, and those charges may not be stable. Its structure at a charge of −3 isn't described here, and may differ by bonds that are broken or made. Only the nearest neighbours are listed, so longer bonds may be left out. HSE06 often makes so wide a gap too narrow, by a few tenths of an eV or, in the widest, by over 2 eV, so levels may lie further from one edge or both than is given, and one just inside the true gap may be missed. The edges' error also passes into the formation energies of charged states, and of those with a shallow or localised carrier."]}, "run_times": {"this_property": ["Our DFT code, r²SCAN single point (24 atoms, 18 k-points): 27 s on 4 vCPUs (AMD EPYC).", "Our DFT code, r²SCAN single point (24 atoms, 54 k-points): 19 s on 16 vCPUs (AMD EPYC).", "Our DFT code, r²SCAN single point with band energies, 4 runs (24 atoms): from 15 s (45 k-points, bands at 4 k-points) to 35 s (18 k-points, bands at 58 k-points) on 16 vCPUs, summing to 1.7 min.", "Our DFT code, HSE06 single point with band energies (24 atoms, 18 k-points, bands at 3 k-points): 6.3 min on 32 vCPUs (Intel Xeon).", "Our DFT code, r²SCAN DFPT Γ-point phonons, permittivity and Born charges with their ground state (24 atoms, 24 k-points, further k-points of its own for the field's response): 8.0 min on 16 vCPUs (Intel Xeon).", "pydefect, finite-size charge corrections, 44 runs: 1 to 5 s each on 4 vCPUs, summing to 1.8 min.", "Its runs, timed or not, include those on the perfect crystal, and any on an element, but not those behind its hull of competing phases."]}}